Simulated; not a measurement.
{"formula": "Ba2RuN3", "space_group": "Cmce", "property": "magnetic ordering temperature, exchange couplings and magnons", "method": {"name": "r²SCAN linear response, with a classical Monte Carlo", "program": "The DFT code and UppASD 6.0.2"}, "notes": ["The spins are turned slightly, with all the electrons free to relax, and the energy is mapped on E = −Σ J e·e over pairs of unit vectors, so a positive J favours parallel spins.", "The Curie–Weiss temperature is much rougher than an ordering temperature, and can have the wrong sign where couplings compete.", "A coupling's neighbours are the number of such pairs that an atom of its first site has, on average.", "An element's sites are numbered as they come in the structure."], "caution": "Some of these results are doubtful; see the notes after them.", "structure": {"cell": {"a": 5.94, "b": 11.766, "c": 13.012}, "sites": [["Ba", "8f", 0, 0.0628, 0.139], ["Ba", "8f", 0, 0.1389, 0.5811], ["Ru", "8f", 0, 0.2421, 0.3359], ["N", "8e", 0.25, 0.2675, 0.25], ["N", "8f", 0, 0.0864, 0.3687], ["N", "8f", 0, 0.1609, 0.949]], "relaxed_in": "r²SCAN", "starting_structure": "a calculated one from the Materials Project"}, "values": {"curie_temperature_K": 75, "mean_field_temperature_K": 91, "curie_weiss_temperature_K": 91, "model_keeps_the_order": true, "magnon_bandwidth_meV": 86, "spin_wave_stiffness_meV_Å2": 407, "exchange_stiffness_pJ_per_m": 1.0, "mean_spins_with_what_they_induce_μB": {"Ru": 0.72}, "chief_couplings": [{"pair": "Ru–Ru", "distance_Å": 3.72, "neighbours": 2, "J_meV": 2.67}, {"pair": "Ru–Ru", "distance_Å": 5.2, "neighbours": 2, "J_meV": 1.31}, {"pair": "Ru–Ru", "distance_Å": 5.94, "neighbours": 2, "J_meV": 2.31}, {"pair": "Ru–Ru", "distance_Å": 6.29, "neighbours": 2, "J_meV": 0.68}, {"pair": "Ru–Ru", "distance_Å": 6.51, "neighbours": 2, "J_meV": 0.7}, {"pair": "Ru–Ru", "distance_Å": 6.59, "neighbours": 4, "J_meV": 0.33}, {"pair": "Ru–Ru", "distance_Å": 7.12, "neighbours": 1, "J_meV": 1.24}]}, "ground_state": {"method": "r²SCAN", "program": "dft", "energy_above_hull_meV_per_atom": 72, "magnetic_order": "ferromagnetic"}, "notes_on_the_results": {"notes": ["In this calculation it is a metal. The moment on N2 (0.16 μB) counts as induced, and not as a spin. Induced moments are by Hirshfeld's partitioning.", "All of one atom's couplings add up to: Ru +23.4 meV. The model fades them out between 12 and 24 Å, and each sum is of the faded ones, though the chief couplings are given whole. Couplings that aren't listed change these sums markedly.", "In the model this order is stable against every small turn, so no spiral, canting or other order lies lower.", "Moments this small change their size as they turn, which the model leaves out, so the temperatures may be wrong by a factor of two or more.", "The magnons are from linear spin-wave theory without anisotropy. Their stiffness is the geometric mean of three principal values that run from 210 to 910 meV Å². The higher magnons would be broadened by the electrons' spin flips. The model holds these small moments at a fixed size, so its magnons may be far off.", "The response is on a k-mesh of 240 points, with a smearing of 0.1 eV.", "A metal's distant couplings converge slowly. In our test on 142 metals of up to 16 atoms, by the force theorem, a k-mesh 1.5 times as fine, with the couplings faded out by 36 Å, changed the mean-field temperature by a median 1%. It changed those stiffnesses and magnon speeds that we would give as values by a median 3%, and one in ten by over 14%, and it reversed the order's stability against small turns in 9 of the metals.", "The remaining notes are on the crystal's structure and ground state.", "DFT often gives a metal weak moments that the real one lacks, so this one's may not be real."]}, "run_times": {"this_property": ["r²SCAN single point (24 atoms, 30 k-points, spin-polarised, light settings): 22 s on 4 vCPUs (AMD EPYC).", "r²SCAN single point with exchange couplings (24 atoms, 240 k-points, spin-polarised): 8.2 min on 16 vCPUs (Intel Xeon).", "UppASD, classical Heisenberg Monte Carlo temperature scan with the model's ground state and spin waves (4 spins and 1,012 couplings per cell, supercells of some thousands of spins): 4.9 min on 2 vCPUs (Intel Xeon).", "Together these used 2.4 vCPU-hours."]}}